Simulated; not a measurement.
{"subject": "Diffusion of one N adatom on Ru(10-10)", "series": ["Adatoms on Ru(10-10), in which the adatom changes", "N adatoms on metals' hcp (10-10) faces, in which the substrate's metal changes"], "substrate": "The cell has Ru₆₄ and one adatom, in 10.76 × 8.49 Å at 90°, and is 23.3 Å high. It was cut from the hcp crystal (a = 2.691 Å in PBEsol, and r²SCAN+rVV10's c/a of 1.577), with close-packed rows along x, and its lowest 24 atoms are held. The clean slab was relaxed in each semilocal method, also from one random shake, which found nothing lower by over 0.02 eV. No other reconstruction was tried, whatever the real face does.", "method": {"PBEsol": "Plane-wave PAW in the DFT code, with a cutoff of 510 eV (the middle of a smooth one), 3 × 4 k-points shifted off Γ, Gaussian smearing of 0.15 eV extrapolated to zero, and a dipole correction. Sites and saddles were run without spin, unless a test of each found a lower magnetic state. Each site and saddle is converged to 0.03 eV/Å on DFT's own forces, and each saddle's DFT curvature along its path is negative or nearly zero, unless a doubt says otherwise. Forces had an SCF tolerance of 1e-6 eV an atom, which is looser than the default. Each energy had the default, and the program's search for lower electronic states. In a magnetic slab that search keeps the order of the slab's moments.", "r²SCAN+rVV10": "Converged in the same way at its own lattice constant (+0.2%), with a cutoff of 510 eV. Its points began at PBEsol's, and it had no search of its own for other sites or paths.", "RPBE": "Converged in the same way at its own lattice constant (+1.6%), with a cutoff of 510 eV. Its points began at PBEsol's, and it had no search of its own for other sites or paths.", "search": "The learned potential PET-MAD-S v1.6.0 and then PET-OMAD-S v1.0.0, corrected to this case's 15 PBEsol points, proposed the structures. From 10 unlike places it found 3 sites and traced 5 paths between sites. Exchange with the surface's atoms isn't covered. Every energy here is DFT's, but which sites a saddle joins, and the stability of each point in other directions, rest on that corrected potential.", "left_out": "The energies have no zero-point or thermal part, and no spin–orbit coupling. The cell is neutral, and the surface has no defects but those named."}, "known_errors": ["Against 87 measured barriers on flat faces, mostly of metals, r²SCAN+rVV10's median error is 26% (0.08 eV), more often too high than too low, which misses our mark of 20%. Between cases that share an adatom or a substrate and differ by over 0.1 eV, it has the right order in 169 of 186 pairs, with a mean error of 47% of the mean difference. The measurements have errors too, and those of different laboratories sometimes differ severalfold. On the 67 that all three have, the median errors are 25% in r²SCAN+rVV10, 26% in PBEsol and 19% in RPBE.", "Against 26 measured adsorption energies of metal atoms, nearly all on metals, r²SCAN+rVV10's median error is 26% (0.53 eV; always guessing the measured median gives 15%), and it binds too strongly in 21. That misses our mark of 10%.", "A harder search from other starts, begun on another potential, was made for 24 random cases of this sort. It changed none of 31 barriers by over 0.03 eV, and 2 more had a value in only one of the searches. Rearranged structures are only met by chance, and it met one over 0.1 eV below the usual search's lowest in 1 of those cases. In one its lowest site was 1.6 eV (20%) higher.", "In 15 random cases on flat metals, two more layers with a finer k-mesh and more vacuum changed barriers by a mean of 0.01 eV (2% of their mean size) and at most 0.03 eV, and adsorption energies by a mean of 0.04 eV (1% or less of their mean size) and at most 0.14 eV. In 1 case the larger cell gave no barrier. In one more the two cells' lowest sites were unlike structures, 2.8 eV apart.", "In 11 random cases on flat metals, a wider cell changed barriers by a mean of 0.01 eV (3% of their mean size) and at most 0.07 eV, and adsorption energies by a mean of 0.04 eV (1% of their mean size) and at most 0.11 eV. In one more the two cells' lowest sites were unlike structures, 1.1 eV apart."], "meanings": "An adsorption energy is from the clean slab and the free atom, and is negative where the atom binds. A barrier for hopping is the highest saddle on the lowest route that was found from the adatom's lowest site to a copy of it, less that site's energy. A structure counts as rearranged, and not as a site, if an atom of the slab has left its place, or if the adatom lies over 2 Å below where it would touch the slab from above (by covalent radii).", "doubts": ["Some of these results are doubtful; see the notes after them."], "energies_eV": {"barrier for hopping, in the easiest direction": {"PBEsol": 0.682, "r²SCAN+rVV10": 0.659, "RPBE": 0.62}, "adsorption energy": {"PBEsol": -6.37, "r²SCAN+rVV10": -5.566, "RPBE": -5.453}}, "agreement_between_methods": ["The barrier for hopping spans 0.062 eV among these 3 methods, or 9% of their mean size.", "The adsorption energy spans 0.917 eV among these 3 methods, or 16% of their mean size.", "They agree on the sign of each energy that more than one of them gives."], "rates_per_second": {"about": "At 25, 100, 250 and 400 °C, for crossing one copy of that saddle from the site that its barrier counts from, by transition-state theory with no tunnelling or recrossing. Every method takes PBEsol's prefactors, which treat the adatom alone, on a held slab, as a quantum harmonic oscillator. The prefactors haven't been checked against measurements, and an error of 0.1 eV in a barrier changes a rate 49-fold at 25 °C and 5.6-fold at 400 °C.", "hopping, in the easiest direction": {"prefactor": "1.2e13, 1.1e13, 1.1e13, 1.1e13 (from vibrations of 11.3, 13.9 and 17.2 THz at the site, and 13.3 and 19.1 THz across the saddle)", "PBEsol": "3.4e1, 6.9e3, 2.9e6, 8.4e7", "r²SCAN+rVV10": "8.4e1, 1.4e4, 4.9e6, 1.3e8", "RPBE": "3.8e2, 4.7e4, 1.2e7, 2.5e8", "fastest_over_slowest": "11, 6.9, 4, 2.9"}}, "routes_in_PBEsol": {"barrier for hopping, in the easiest direction": "Routes of this height span the whole plane. On the corrected potential one of them has 2 moves, of 1.8 and 1.8 Å, and advances by (2.7, 0.0) Å."}, "sites_and_saddles_in_PBEsol": {"lowest site": {"place": "0.9 Å from a short bridge, on a row", "nearest_neighbours_A": "2 Ru at 1.90, 1 Ru at 1.95", "height_over_the_clean_slab's_outermost_atom_A": 0.92, "most_displaced_atom_of_the_slab": "Ru, by 0.11 Å", "adatom's_Bader_charge_e": -0.84, "adatom's_Hirshfeld_moment_muB": 0.0, "change_in_the_work_function_eV": 0.14, "atoms_around_the_adatom_A": "N 0.00 0.00 0.00; Ru -1.43 -0.93 -0.85; Ru 1.43 -0.93 -0.85; Ru 0.00 1.22 -1.52; Ru 0.00 -0.91 -3.14; Ru -2.72 1.24 -1.58; Ru 2.72 1.24 -1.58; Ru 0.00 -3.05 -1.59; Ru -1.36 3.36 -0.92; Ru 1.36 3.36 -0.92"}, "saddle of the hop": {"energy_over_the_lowest_site_eV": 0.682, "place": "0.9 Å from a long bridge, in the trough", "nearest_neighbours_A": "1 Ru at 1.85, 1 Ru at 1.89", "height_over_the_clean_slab's_outermost_atom_A": 0.98, "most_displaced_atom_of_the_slab": "Ru, by 0.05 Å", "adatom's_Bader_charge_e": -0.77, "adatom's_Hirshfeld_moment_muB": 0.0, "change_in_the_work_function_eV": 0.14, "adatom's_rough_share_of_the_motion_along_the_path": 0.92, "atoms_around_the_adatom_A": "N 0.00 0.00 0.00; Ru 0.63 1.44 -0.96; Ru -0.73 -0.69 -1.60; Ru 2.01 -0.69 -1.63; Ru -2.06 1.49 -0.95; Ru 0.67 -2.82 -0.95; Ru -0.72 1.46 -3.20; Ru -2.08 -2.82 -0.97; Ru 3.36 1.46 -0.98; Ru -3.39 -0.68 -1.64; Ru -0.69 3.58 -1.64; Ru 2.00 1.45 -3.19; Ru 0.64 -0.67 -3.94"}, "other site 1": {"energy_over_the_lowest_site_eV": 0.032, "place": "a long bridge, in the trough", "nearest_neighbours_A": "2 Ru at 1.96, 2 Ru at 2.17", "height_over_the_clean_slab's_outermost_atom_A": 0.77, "most_displaced_atom_of_the_slab": "Ru, by 0.10 Å", "adatom's_Bader_charge_e": -0.88, "adatom's_Hirshfeld_moment_muB": 0.0, "change_in_the_work_function_eV": 0.1, "atoms_around_the_adatom_A": "N 0.00 0.00 0.00; Ru 1.38 0.00 -1.40; Ru -1.38 0.00 -1.40; Ru 0.00 2.04 -0.71; Ru 0.00 -2.05 -0.71; Ru 2.73 -2.17 -0.76; Ru -2.73 2.17 -0.76; Ru 2.73 2.17 -0.76; Ru -2.73 -2.17 -0.76; Ru 0.00 0.00 -3.76; Ru -1.35 2.11 -2.96; Ru 1.35 -2.11 -2.96; Ru 1.35 2.11 -2.96; Ru -1.35 -2.11 -2.96"}}, "clean_surface": {"work_function_eV": {"PBEsol": 4.86, "r²SCAN+rVV10": 4.87, "RPBE": 4.57}, "top_layer's_d_band_centre_from_the_Fermi_level_eV": {"PBEsol": {"Ru": -1.56}}, "largest_Hirshfeld_moment_of_an_atom_muB": {"PBEsol": 0.0, "r²SCAN+rVV10": 0.99, "RPBE": 0.15}}, "free_atom": {"moment_muB": {"PBEsol": 3.0, "r²SCAN+rVV10": 3.0, "RPBE": 3.0}}, "notes_on_the_results": {"doubts": ["For the clean slab, the program warned in RPBE that it couldn't confirm the electronic state as the lowest.", "The clean slab is magnetic in r²SCAN+rVV10 (up to 0.99 μB on an atom) and RPBE (up to 0.15 μB on an atom), but not in PBEsol. That magnetism may be an error of the functional, which its values then carry."]}, "run_times": ["r²SCAN+rVV10 relaxation of a bulk metal in the DFT code (2 atoms): 12 s on 8 vCPUs (AMD EPYC).", "r²SCAN+rVV10 relaxation of a clean slab (64 atoms): 2,455 s on 16 vCPUs (AMD EPYC).", "PBEsol relaxation of a bulk metal in the DFT code (2 atoms): 8 s on 8 vCPUs (AMD EPYC).", "PBEsol relaxation of a clean slab, 2 runs (64 atoms): 76 to 280 s each on 16 vCPUs (AMD EPYC).", "search for sites and paths on the learned potential PET-MAD-S v1.6.0 (65 atoms): 182 s on 8 vCPUs (Intel Xeon).", "PBEsol single points that steer the search in the DFT code, 3 runs (65 atoms): 65 to 247 s each on 16 vCPUs (AMD EPYC, AMD EPYC 9755).", "search for sites and paths on the learned potential PET-OMAD-S v1.0.0, corrected to the DFT points so far, 4 runs (65 atoms): 138 to 219 s each on 8 vCPUs (AMD EPYC).", "PBEsol points that settle a minimum, and its search for lower states, in the DFT code, 2 runs (65 atoms): 340 to 927 s each on 16 vCPUs (AMD EPYC, Intel Xeon).", "PBEsol points that settle a saddle, and its search for lower states, in the DFT code (65 atoms): 391 s on 16 vCPUs (AMD EPYC).", "PBEsol single point of a clean slab, with the search for lower states, in the DFT code (64 atoms): 369 s on 16 vCPUs (AMD EPYC).", "PBEsol states of a free atom in the DFT code (1 atoms): 15 s on 8 vCPUs (AMD EPYC).", "PBEsol single points for the adatom's vibrations in the DFT code, 2 runs (65 atoms): 395 to 396 s each on 16 vCPUs (AMD EPYC 9755, Intel Xeon Platinum 8488C).", "r²SCAN+rVV10 single point of a clean slab, with the search for lower states, in the DFT code (64 atoms): 709 s on 16 vCPUs (AMD EPYC).", "r²SCAN+rVV10 states of a free atom in the DFT code (1 atoms): 41 s on 8 vCPUs (AMD EPYC).", "r²SCAN+rVV10 points that settle a minimum, and its search for lower states, in the DFT code, 2 runs (65 atoms): 795 to 823 s each on 16 vCPUs (AMD EPYC).", "r²SCAN+rVV10 points that settle a saddle, and its search for lower states, in the DFT code (65 atoms): 1,479 s on 16 vCPUs (Intel Xeon).", "RPBE relaxation of a bulk metal in the DFT code (2 atoms): 8 s on 8 vCPUs (AMD EPYC).", "RPBE relaxation of a clean slab, 2 runs (64 atoms): 275 to 700 s each on 16 vCPUs (AMD EPYC).", "RPBE single point of a clean slab, with the search for lower states, in the DFT code (64 atoms): 2,084 s on 16 vCPUs (Intel Xeon).", "RPBE states of a free atom in the DFT code (1 atoms): 16 s on 8 vCPUs (AMD EPYC).", "RPBE points that settle a minimum, and its search for lower states, in the DFT code, 2 runs (65 atoms): 679 to 919 s each on 16 vCPUs (AMD EPYC).", "RPBE points that settle a saddle, and its search for lower states, in the DFT code (65 atoms): 923 s on 16 vCPUs (AMD EPYC)."]}